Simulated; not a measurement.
{"formula": "Li6NBr3", "space_group": "Ibca", "property": "point defect", "of": {"defect": "C on N's site", "site": ["N", "8a", 0, 0, 0]}, "method": {"name": "DD-RSH-CAM supercell at one k-point, with the atoms held where r²SCAN left them after a search in PBEsol, and corrected for its size", "program": "VASP 6.6.1, with our DFT code for the band gap and the permittivities, and pydefect 0.10.1 for the correction", "known_error": "Four deep acceptors' levels were 0.4 to 1.2 eV deeper than measured."}, "notes": ["Charges from +1 to −1 were calculated, in a supercell of 80 atoms whose images lie 11.4 Å apart. There, at one mean-value k-point, away from Γ, VASP relaxed twelve defect structures with PBEsol, and then, with r²SCAN, the best at each charge that the defect held. A relaxation stops, often at its first step in the second functional, once it is predicted to gain under 4 meV more in the first or 8 meV in the second, and that gain is counted. One that runs out of steps may have up to 50 meV left. The size correction (after Kumagai and Oba) uses a static permittivity of 8.0 to 8.2 by axis. Of two sites it is on the one that is lowest at a charge of −1, by 0.15 eV in PBEsol. Its other charges were started only there, and on another site its levels may differ.", "Each charge's spin was chosen at a k-point that splits degenerate levels, and in PBEsol unless another came close there, so a higher one may be the true one. Only the nearest neighbours are listed, so longer bonds may be left out.", "The remaining notes are on the crystal's structure and ground state.", "The gap in r²SCAN is typically 20 to 30% too narrow, by our tests."], "values": {"host_band_gap_eV": 4.94, "stable_charges": [1, 0, -1], "transition_levels": [{"charges": "+1/0", "above_valence_band_eV": 2.32, "below_conduction_band_eV": 2.63}, {"charges": "0/-1", "above_valence_band_eV": 3.67, "below_conduction_band_eV": 1.28}]}, "structure": {"cell": {"a": 11.409, "b": 11.508, "c": 22.569}, "sites": [["Li", "16f", 0.0649, 0.1058, 0.0578], ["Li", "16f", 0.1066, 0.1114, 0.4646], ["Li", "16f", 0.1123, 0.0667, 0.9465], ["Li", "16f", 0.1358, 0.142, 0.2191], ["Li", "16f", 0.1462, 0.1792, 0.8067], ["Li", "16f", 0.1839, 0.1442, 0.6934], ["N", "8a", 0, 0, 0], ["N", "8b", 0.25, 0.25, 0.25], ["Br", "8c", 0.4713, 0, 0.25], ["Br", "8d", 0.25, 0.2306, 0], ["Br", "8e", 0, 0.25, 0.1368], ["Br", "8e", 0, 0.25, 0.3857], ["Br", "16f", 0.231, 0.0102, 0.127]], "relaxed_in": "r²SCAN", "starting_structure": "a calculated one from the Materials Project"}, "ground_state": {"method": "r²SCAN", "program": "our DFT code", "energy_above_hull_meV_per_atom": 8, "magnetic_order": "none"}, "notes_on_the_results": {"notes": ["VASP then ran DD-RSH-CAM on three of the defect's structures and on the perfect cell, with the atoms held. Those are the states that were stable in r²SCAN or might become so, and the hybrid hasn't tested any other charge. The valence-band top is the perfect cell's highest level, moved by r²SCAN's step from its k-point to the true top, and the gap of 4.9 eV is DD-RSH-CAM's by our DFT code. DD-RSH-CAM's share of exact exchange falls from 100% at short range to 31% at long range, which is the inverse of the crystal's electronic permittivity, and is half way between at 0.4 Å.", "As the Fermi level rises through the gap, the defect's charge goes from +1 to 0, then −1. (+1/0) lies 2.32 eV above the valence-band top and 2.63 eV below the conduction-band bottom. (0/−1) lies 3.67 eV above the valence-band top and 1.28 eV below the conduction-band bottom.", "Counting from the valence-band top, the study from r²SCAN's energies, in HSE06's gap of 3.5 eV, has (+1/0) at 1.23 eV; (0/−1) at 2.60 eV. That puts (+1/0) 2.26 eV and (0/−1) 0.88 eV below HSE06's conduction-band bottom.", "At a charge of −1, it has 6 Li at 2.00 Å, where N had 6 Li at 1.93 Å. At a charge of 0, with one unpaired electron and 77% of the atoms' spin on one C, it has 6 Li at 2.06 to 2.10 Å, where N had 6 Li at 1.93 Å. At a charge of +1, with two unpaired electrons and 80% of the atoms' spin on one C, it has 6 Li at 2.15 to 2.26 Å, where N had 6 Li at 1.93 Å."]}, "run_times": {"this_property": ["Our DFT code, r²SCAN DFPT permittivity and Born charges with their ground state (80 atoms, 16 k-points, further k-points of its own for the field's response): 81 s on 16 vCPUs (AMD EPYC).", "Our DFT code, RPA@r²SCAN dielectric matrix at one q-point with its ground state (80 atoms, 1 k-point, 6,181 empty bands, 100 eV screening cutoff): 18 min on 16 vCPUs (AMD EPYC).", "Our DFT code, DD-RSH-CAM single point (80 atoms, 4 k-points): 6.5 min on 32 vCPUs (AMD EPYC).", "Our DFT code, r²SCAN single point (80 atoms, 9 k-points): 12 s on 16 vCPUs (AMD EPYC).", "Our DFT code, HSE06 single point (80 atoms, 4 k-points): 5.3 min on 32 vCPUs (AMD EPYC).", "Our DFT code, r²SCAN single point with band energies (80 atoms, 16 k-points, bands at 4 k-points): 20 s on 16 vCPUs (AMD EPYC).", "Our DFT code, r²SCAN DFPT Γ-point phonons, permittivity and Born charges with their ground state (80 atoms, 16 k-points, further k-points of its own for the field's response): 9.6 min on 16 vCPUs (AMD EPYC).", "pydefect, finite-size charge corrections, 13 runs: 2 to 4 s each on 4 vCPUs, summing to 34 s.", "Its runs, timed or not, include those on the perfect crystal, and the semilocal search for the defect's structures."]}}